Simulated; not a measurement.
{"formula": "KSbBr2F4", "space_group": "P4_2/m", "property": "refractive index and optical absorption", "method": {"name": "r²SCAN by independent particles, moved to HSE06's gap, without excitons, local fields, phonons or spin–orbit coupling", "program": "dft", "known_error": "In our tests on 54 crystals with direct gaps over 1.2 eV, it missed the refractive index measured below the gap by 3% on average, while Abbe numbers were about a quarter too high, and absorption near the edge was often only half the measured."}, "notes": ["If p, d or f levels of Sb form a band edge, spin–orbit coupling mixes them, which can brighten a weak or forbidden transition, though not one that parity forbids, and can shrink the spread between polarisations.", "The onsets rest on HSE06's gap, which is too narrow in such halides, and leave out excitons, which lower a real edge and so take back part of that error. In our tests on five, that gap lay from 1.5 eV under the measured edge of absorption to 0.3 above it.", "The remaining notes are on the crystal's structure and ground state.", "The gap of a halide in r²SCAN is typically 25 to 35% too narrow, by our tests."], "structure": {"cell": {"a": 6.196, "c": 10.94}, "sites": [["K", "2e", 0, 0, 0.25], ["Sb", "2c", 0, 0.5, 0], ["Br", "4j", 0.2979, 0.2282, 0], ["F", "8k", 0.1441, 0.664, 0.1247]], "relaxed_in": "r²SCAN", "starting_structure": "a calculated one, made by putting other elements into a structure from the Materials Project or the Crystallography Open Database and relaxing it with the learned potential PET-OMat"}, "values": {"refractive_index_at_long_wavelengths": 1.53, "electronic_permittivity": 2.35, "refractive_index_at_589_nm": 1.55, "refractive_index_at_589_nm_by_polarisation": {"across c": 1.59, "along c": 1.49}, "birefringence_at_long_wavelengths": 0.091, "birefringence_at_589_nm": 0.102, "abbe_number": 37, "onset_of_direct_absorption_at_1_per_μm_eV": 4.72, "onset_above_band_gap_eV": 0.59, "onset_of_direct_absorption_at_10_per_μm_eV": 5.69, "direct_absorption_at_589_nm_per_μm": 0, "efficiency_of_an_ideal_solar_cell_0.5_μm_thick_by_direct_absorption_percent": 0.0}, "ground_state": {"method": "r²SCAN", "program": "dft", "energy_above_hull_meV_per_atom": 26, "magnetic_order": "none"}, "notes_on_the_results": {"notes": ["Every transition is moved up by 0.82 eV, which makes the least direct gap 4.33 eV, as in HSE06. The band gap in HSE06 is 4.12 eV, and without phonons nothing is absorbed between the two.", "The transition across r²SCAN's least direct gap, at Γ, is weak: its Kane energy 2|p|²/m is 0.14 eV, as a mean over polarisations (0.21 across c and 0.00 along c). That is summed over the 2 transitions within about 0.03 eV of the lowest. The first transition at that point whose mean Kane energy is 1 eV or more lies 1.29 eV higher.", "Direct absorption that is under 1 per μm, but can still matter in a thick piece, begins at the least direct gap of 4.33 eV.", "Some polarisation reaches 1 per μm at 4.46 eV, and at 4.74 eV all of them do, a spread of 0.28 eV. By axis, it is first reached at 4.46 eV across c and 4.74 eV along c. In between, the strongest absorption falls back to 1.2 per μm, at 4.73 eV.", "Up to 11 eV, the mean ε₂, smoothed by 0.1 eV, has 6 peaks, of which the lowest in energy and the most prominent are 2.4 at 6.1 eV, 4.3 at 9.2 eV, 3.3 at 10.1 eV and 3.3 at 10.8 eV.", "Spin–orbit coupling, which is left out, narrows the band gap by 0.06 eV, but hardly changes the least direct one."]}, "run_times": {"this_property": ["HSE06 single point with band energies (16 atoms, 18 k-points, bands at 4 k-points): 30 s on 16 vCPUs (Intel Xeon).", "r²SCAN single point with independent-particle optics (16 atoms, 75 k-points, 142 bands, k·p interpolation between the k-points): 1.7 min on 4 vCPUs (Intel Xeon).", "r²SCAN single point with independent-particle optics (16 atoms, 75 k-points, 1 k-point for the optics, 38 empty bands): 33 s on 4 vCPUs (Intel Xeon).", "Together these used 17 vCPU-minutes."]}}